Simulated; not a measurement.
{"formula": "Ti5SiSb2", "space_group": "I4/mcm", "property": "Bader charges", "method": {"name": "r²SCAN, with Bader's analysis of the density", "program": "our DFT code", "known_error": "In our tests on over 100 crystals, our DFT code's and VASP's mean charges of an element differed by 0.01 e in the median, and by about 0.3 e at most, in perchlorates, where our DFT code's match a calculation with all the electrons."}, "notes": ["Sites are numbered by element in the order of the structure's list, and are given only where an element's atoms differ by 0.05 e or more.", "A Bader charge is not an oxidation state: in a salt it's usually smaller, and in an alloy it also counts how the atoms share the space.", "Our own script averages the atoms' charges, and gives any maximum of the density on a bond between two like atoms of a non-metal or metalloid to those atoms.", "Electrons between the atoms, as in an electride, count as an atom's unless the density has a maximum there.", "The values leave out spin–orbit coupling."], "values": {"mean_charges_e": {"Ti": 1.01, "Si": -1.66, "Sb": -1.71}, "charges_of_unlike_sites_e": {"Ti1": 0.84, "Ti2": 1.06}, "mean_basin_volumes_Å3": {"Ti": 12.3, "Si": 20.2, "Sb": 28.3}}, "structure": {"cell": {"a": 10.409, "c": 5.1}, "sites": [["Ti", "4b", 0, 0.5, 0.25], ["Ti", "16k", 0.073, 0.2088, 0], ["Si", "4a", 0, 0, 0.25], ["Sb", "8h", 0.1638, 0.6638, 0]], "relaxed_in": "r²SCAN", "starting_structure": "a calculated one from the Materials Project"}, "ground_state": {"method": "r²SCAN", "program": "our DFT code", "energy_above_hull_meV_per_atom": 0, "magnetic_order": "none"}, "run_times": {"this_property": ["Our DFT code, r²SCAN single point with Bader charges (16 atoms, 320 k-points): 45 s on 4 vCPUs (AMD EPYC)."]}}